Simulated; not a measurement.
{"formula": "Ba3IrO6", "space_group": "P4/mnc", "property": "band gap and magnetic moments under pressure", "method": {"name": "r²SCAN, from cells of slightly less and more volume with the shape and atoms relaxed, at 0 K", "program": "dft", "known_error": "In our tests of r²SCAN on nine mostly stiff crystals without moments, the gap's dE/d ln V was on average 1.0 eV from the measured one and its dE/dP 7 meV per GPa, though a soft crystal's error per GPa can be many times that, and those tests say nothing of a magnet's slopes."}, "notes": ["The slopes leave out spin–orbit coupling, which can change them.", "The remaining notes are on the crystal's structure and ground state.", "The magnetic orders were compared without spin–orbit coupling, which is strong on Ir, and can change which is lowest.", "r²SCAN can choose the wrong magnetic order, or give one to a crystal that really has none."], "caution": "Some of these results are doubtful; see the notes after them.", "values": {"gap_slope_with_pressure_meV_per_GPa": -10.8, "gap_slope_with_log_volume_eV": 1.09, "least_direct_gap_slope_with_log_volume_eV": 0.83, "log_moment_slope_with_log_volume": 0.1, "hydrostatic_bulk_modulus_GPa": 101}, "structure": {"cell": {"a": 6.134, "c": 8.931}, "sites": [["Ba", "2a", 0, 0, 0], ["Ba", "4d", 0, 0.5, 0.25], ["Ir", "2b", 0, 0, 0.5], ["O", "4e", 0, 0, 0.2821], ["O", "8h", 0.2229, 0.3521, 0]], "relaxed_in": "r²SCAN", "starting_structure": "a calculated one from the Alexandria database"}, "ground_state": {"method": "r²SCAN", "program": "dft", "energy_above_hull_meV_per_atom": 17, "band_gap_eV": 0.74, "band_gap_with_spin_orbit_eV": 0.66, "magnetic_order": "antiferromagnetic"}, "notes_on_the_results": {"notes": ["With 2% less and more volume (steps of 0.02 in ln V), and the shape and atoms relaxed, in the same magnetic order, the pressure changes by +2.10 and −1.92 GPa, which is a bulk modulus of 101 GPa. Each 1% of volume changes a by 0.39% and c by 0.22%.", "The r²SCAN gap changes by −23 meV when squeezed and by +21 meV when stretched, so dE/d ln V is 1.09 eV and dE/dP is −10.8 meV per GPa.", "The least direct gap changes by −17 meV when squeezed and by +16 meV when stretched, so its dE/d ln V is 0.83 eV and its dE/dP is −8.3 meV per GPa.", "The integral of the spin density's size, which is 0.30 μB per atom, changes by −0.21% when squeezed and by +0.20% when stretched, so d ln m/d ln V is 0.10.", "Its elastic constants didn't settle whether the structure is mechanically stable, and these results are for it with its symmetry kept.", "A slope of under 1 eV in the volume is within the method's error, so even its sign is unsure.", "The remaining notes are on the crystal's structure and ground state.", "The crystal lies 17 meV per atom above another structure of this formula, one from OQMD in space group C2/m.", "Without a U, the gap in r²SCAN of a compound with moments on an open d shell can be several times too narrow."]}, "run_times": {"this_property": ["r²SCAN relaxation in a fixed cell, 6 runs (40 atoms, 54 k-points, spin-polarised): from 26 s (3 steps) to 44 s (4 steps) on 16 vCPUs (AMD EPYC), summing to 3.7 min.", "r²SCAN single point with band energies, 3 runs (40 atoms, 54 k-points, bands at 40 k-points, spin-polarised): 43 to 59 s each on 16 vCPUs (AMD EPYC), summing to 2.5 min.", "Together these used 1.7 vCPU-hours."]}}